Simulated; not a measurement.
{"formula": "CaLaON", "space_group": "Pbcm", "property": "relaxed structure and formation energy", "method": {"name": "r²SCAN", "program": "dft", "known_error": "On compounds other than oxides and halides in our tests, it missed measured formation enthalpies by 0.06 eV per atom and volumes by 1.6% on average. Its competing phases and elements may have used any of our builds. Put on one zero, their energies agreed within 0.13 meV per atom in nine of ten, but about one magnetic run in fifty ended in another state."}, "notes": ["The hull is built from a list of measured and predicted phases of these elements, in the same method. Most of those were relaxed by a learned potential and then loosely by DFT, which in a few left the potential's cell as it was.", "The crystal's relaxation began in space group Pca2_1 with 16 atoms in the primitive cell, and ended within 0.03 Å of the higher symmetry of space group Pbcm.", "Our list of phases has no other structure of this formula, so none was compared.", "The gap in r²SCAN is typically 20 to 30% too narrow, by our tests."], "structure": {"cell": {"a": 8.786, "b": 6.727, "c": 5.109}, "sites": [["Ca", "4d", 0.1149, 0.0765, 0.25], ["La", "4d", 0.3641, 0.5592, 0.25], ["O", "4d", 0.111, 0.4135, 0.25], ["N", "4d", 0.3663, 0.9185, 0.25]], "relaxed_in": "r²SCAN", "before_relaxation": {"source": "a calculated one from the Open Quantum Materials Database", "space_group": "Pca2_1", "cell": {"a": 6.654, "b": 8.162, "c": 5.685}, "sites": [["Ca", "4a", 0.0814, 0.1171, 0], ["La", "4a", 0.0683, 0.6347, 0.0064], ["O", "4a", 0.0902, 0.1113, 0.5996], ["N", "4a", 0.079, 0.6309, 0.5763]]}}, "values": {"formation_energy_eV_per_atom": -2.269, "energy_above_hull_meV_per_atom": 106, "cohesive_energy_eV_per_atom": 5.68, "band_gap_eV": 1.26, "gap_is_direct": true, "least_direct_gap_eV": 1.26, "density_g_per_cm3": 4.6, "volume_Å3_per_atom": 18.87, "magnetic_order": "none", "dimensions_of_bonding": 3, "is_polar": false, "nearest_neighbours_Å": {"Ca–O": 2.27, "La–N": 2.42}, "neighbours": {"Ca": "4 O (2 at 2.27 and 2 at 2.56 Å) and 1 N at 2.45 Å [CaO₄N trigonal bipyramid]", "La": "4 N (1 at 2.42, 1 at 2.55 and 2 at 2.56 Å) and 1 O at 2.43 Å [LaN₄O trigonal bipyramid]", "O": "4 Ca (2 at 2.27 and 2 at 2.56 Å) and 1 La at 2.43 Å", "N": "4 La (1 at 2.42, 1 at 2.55 and 2 at 2.56 Å) and 1 Ca at 2.45 Å"}, "shortest_distances_of_other_pairs_Å": {"Ca–Ca": 3.41, "Ca–La": 3.49, "La–La": 3.59}, "lowest_mixture_of_other_formulas": [{"formula": "CaO", "space_group": "Fm-3m", "share_of_atoms": 0.5, "formation_energy_eV_per_atom": -3.219, "structure_is_from": "the Materials Project"}, {"formula": "LaN", "space_group": "I4mm", "share_of_atoms": 0.5, "formation_energy_eV_per_atom": -1.531, "structure_is_from": "our own calculations"}], "energy_above_that_mixture_meV_per_atom": 106}, "notes_on_the_results": {"notes": ["DFT reaches this structure both by itself and after a learned potential has taken the relaxation's first steps. No distortion of lower symmetry was looked for, except any that an order of spins or orbitals brings, so the crystal may be unstable against one.", "Through its 4 O and 1 N, Ca shares edges with 4 Ca and 2 La, and corners with 4 Ca (Ca–O–Ca 120 to 177°) and 4 La. Through its 1 O and 4 N, La shares edges with 2 Ca and 4 La, and corners with 4 Ca and 4 La (La–N–La 112 to 173°).", "The formation energy is relative to fcc Ca, double hcp La, O₂ molecules and N₂ molecules.", "The LaN in the mixture lies 12 meV per atom below a measured form, which is in space group Fm-3m (COD 1537959).", "No moments survive from a start with parallel spins.", "The band gap is direct, at the zone-boundary point k = (0.5, 0, 0). Here k is in the reciprocal axes of the conventional cell."]}, "run_times": {"relaxation_and_ground_state": ["The learned potential PET-MAD, first guess at the structure, which DFT may not use (16 atoms): 13 s on 4 vCPUs (Intel Xeon).", "r²SCAN single point, 3 runs (16 atoms): from 21 s to 32 s (both of those: 36 k-points, spin-polarised) on 4 vCPUs (Intel Xeon), summing to 80 s.", "r²SCAN relaxation, 4 runs (16 atoms): from 13 s (24 k-points, 2 steps) to 43 s (36 k-points, 6 steps) on 4 vCPUs (Intel Xeon), summing to 1.9 min.", "r²SCAN single point with band energies (16 atoms, 36 k-points, bands at 65 k-points): 15 s on 16 vCPUs (Intel Xeon).", "r²SCAN single point with band energies, 2 runs (16 atoms, 36 k-points): 15 s (bands at 15 k-points) and 15 s (bands at 6 k-points) on 4 vCPUs (Intel Xeon).", "Together these used 20 vCPU-minutes."]}}